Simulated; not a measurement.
{"formula": "CuIn5Se4S4", "space_group": "P-42m", "property": "phonon spectrum", "method": {"name": "harmonic phonons by finite displacements in r²SCAN+rVV10", "program": "The DFT code for the forces and phonopy 4.13 for the interpolation, with our own scripts for the force constants and sums", "known_error": "In our tests of r²SCAN on insulators without moments, the highest optical frequency at Γ, without any longitudinal shift, was typically 1.3% from the measured one (91 crystals) and the entropy at 298 K 1.2% (62), with nine in ten within about 6 and 4%, but one soft polar mode was 30% too low."}, "notes": ["The force constants are from frozen waves at 6 distinct wavevectors, on a superlattice that is at least 11 Å across.", "The LO–TO splitting is from Born charges and ε∞ found by perturbation theory with r²SCAN.", "The sums over the modes are given whether or not the crystal survives to each temperature, and leave out anharmonicity and thermal expansion.", "An instability between the calculated wavevectors could be missed, as could a weak one to a uniform strain.", "The Debye temperature is that of a Debye spectrum with the same mean frequency, and can lie far from the usual one, which rests on the sound waves.", "The dispersion's lines are in the reciprocal axes of the conventional cell, and run from Γ up to the wave that doubles the primitive cell. A point with * is interpolated, which is least sure for the lowest branches, and can make a real mode imaginary. At ζ = 0 the longitudinal modes have their shift for that direction.", "The remaining notes are on the crystal's structure and ground state.", "r²SCAN+rVV10 puts Cu's and Ag's filled d levels too high, so such a compound's gap is typically 0.6 to 1.1 eV too narrow, and can close."], "structure": {"cell": {"a": 5.673, "c": 11.212}, "sites": [["Cu", "1a", 0, 0, 0], ["In", "1b", 0.5, 0.5, 0.5], ["In", "4m", 0, 0.5, 0.2256], ["Se", "4n", 0.2243, 0.2243, 0.3782], ["S", "4n", 0.2512, 0.2512, 0.8993]], "relaxed_in": "r²SCAN+rVV10", "starting_structure": "a calculated one, made by putting other elements into a structure from the Materials Project or the Crystallography Open Database and relaxing it with the learned potential PET-OMat"}, "values": {"has_imaginary_modes": false, "highest_frequency_cm-1": 361, "optical_frequencies_at_gamma_cm-1": [43, 43, 55, 55, 55, 65, 65, 69, 73, 76, 79, 79, 96, 106, 106, 153, 162, 169, 169, 183, 183, 183, 194, 202, 202, 202, 206, 210, 210, 212, 221, 280, 295, 295, 317, 332, 332, 338, 359], "frequencies_at_zone_boundary_cm-1": {"Z": [28, 28, 33, 33, 43, 48, 54, 54, 61, 64, 66, 66, 79, 79, 85, 97, 106, 106, 152, 166, 169, 169, 183, 183, 183, 193, 200, 202, 202, 210, 210, 214, 215, 223, 295, 295, 296, 317, 332, 332, 339, 358], "M": [34, 34, 37, 37, 48, 50, 50, 51, 60, 60, 64, 64, 72, 72, 87, 97, 117, 120, 171, 171, 173, 174, 174, 177, 188, 188, 199, 199, 204, 204, 211, 211, 218, 220, 288, 288, 288, 310, 325, 331, 358, 358], "A": [37, 42, 42, 42, 46, 48, 48, 50, 63, 64, 64, 66, 70, 70, 83, 99, 106, 128, 171, 171, 173, 174, 174, 178, 188, 188, 197, 200, 203, 203, 211, 211, 215, 222, 288, 288, 288, 310, 325, 331, 359, 359], "R": [39, 39, 54, 54, 61, 63, 65, 66, 68, 72, 75, 76, 77, 84, 86, 95, 99, 102, 152, 166, 168, 169, 178, 181, 185, 196, 198, 199, 206, 206, 209, 211, 221, 222, 278, 286, 292, 301, 338, 342, 359, 361], "X": [44, 45, 48, 50, 51, 54, 62, 68, 74, 74, 76, 78, 79, 79, 96, 97, 97, 98, 153, 164, 167, 170, 178, 180, 185, 196, 197, 203, 205, 206, 207, 212, 220, 223, 277, 286, 291, 301, 338, 342, 360, 361]}, "dispersion_cm-1": {"(ζ, 0, 0)": {"ζ = 0": [0, 0, 0, 43, 45, 55, 55, 55, 65, 67, 69, 73, 76, 79, 80, 95, 106, 106, 153, 162, 169, 180, 183, 183, 186, 194, 202, 202, 203, 206, 210, 212, 218, 221, 280, 295, 298, 317, 332, 338, 349, 359], "ζ = 1/4*": [30, 33, 45, 49, 52, 56, 57, 59, 66, 69, 74, 76, 77, 78, 84, 90, 104, 105, 153, 162, 173, 174, 176, 184, 186, 196, 200, 202, 204, 205, 207, 216, 218, 221, 279, 292, 293, 308, 335, 340, 355, 360], "ζ = 1/2": [44, 45, 48, 50, 51, 54, 62, 68, 74, 74, 76, 78, 79, 79, 96, 97, 97, 98, 153, 164, 167, 170, 178, 180, 185, 196, 197, 203, 205, 206, 207, 212, 220, 223, 277, 286, 291, 301, 338, 342, 360, 361]}, "(ζ, ζ, 0)": {"ζ = 0": [0, 0, 0, 43, 45, 55, 55, 55, 65, 67, 69, 73, 76, 79, 80, 95, 106, 106, 153, 162, 169, 180, 183, 183, 186, 194, 202, 202, 203, 206, 210, 212, 218, 221, 280, 295, 298, 317, 332, 338, 349, 359], "ζ = 1/4*": [29, 42, 46, 48, 54, 57, 58, 62, 64, 68, 69, 71, 75, 81, 85, 88, 106, 113, 155, 165, 169, 173, 178, 181, 188, 193, 200, 203, 204, 205, 210, 211, 215, 222, 280, 286, 294, 307, 331, 338, 359, 360], "ζ = 1/2": [34, 34, 37, 37, 48, 50, 50, 51, 60, 60, 64, 64, 72, 72, 87, 97, 117, 120, 171, 171, 173, 174, 174, 177, 188, 188, 199, 199, 204, 204, 211, 211, 218, 220, 288, 288, 288, 310, 325, 331, 358, 358]}, "(0, 0, ζ)": {"ζ = 0": [0, 0, 0, 43, 43, 55, 55, 55, 65, 65, 69, 74, 76, 79, 79, 99, 106, 106, 153, 162, 169, 169, 183, 183, 183, 194, 202, 202, 202, 210, 210, 211, 220, 221, 295, 295, 296, 317, 332, 332, 338, 359], "ζ = 1/4*": [16, 16, 24, 40, 40, 54, 54, 57, 63, 66, 66, 67, 79, 79, 82, 98, 106, 106, 152, 164, 169, 169, 183, 183, 183, 193, 201, 202, 202, 210, 210, 212, 218, 222, 295, 295, 296, 317, 332, 332, 338, 358], "ζ = 1/2": [28, 28, 33, 33, 43, 48, 54, 54, 61, 64, 66, 66, 79, 79, 85, 97, 106, 106, 152, 166, 169, 169, 183, 183, 183, 193, 200, 202, 202, 210, 210, 214, 215, 223, 295, 295, 296, 317, 332, 332, 339, 358]}}, "density_of_states": {"bin_width_cm-1": 20, "percent_of_modes": [0, 4, 12, 16, 7, 4, 0, 2, 11, 9, 14, 2, 0, 1, 6, 2, 4, 4, 1]}, "mean_frequency_cm-1": 163, "mean_frequency_by_element_cm-1": {"Cu": 103, "In": 123, "Se": 146, "S": 245}, "debye_temperature_of_the_mean_frequency_K": 313, "widest_gap_cm-1": 54, "branch_groups": [{"branches": 18, "range_cm-1": [0, 128], "kinetic_energy_percent": {"In": 53, "Se": 23, "Cu": 12, "S": 12}}, {"branches": 16, "range_cm-1": [151, 223], "kinetic_energy_percent": {"Se": 49, "In": 26, "S": 20}}, {"branches": 4, "range_cm-1": [277, 317], "kinetic_energy_percent": {"S": 81, "In": 18}}, {"branches": 4, "range_cm-1": [325, 361], "kinetic_energy_percent": {"S": 87, "In": 13}}], "zero_point_energy_meV_per_atom": 30.3, "vibrational_free_energy_meV_per_atom": {"50 K": 29, "100 K": 24, "200 K": 1, "298 K": -32, "600 K": -178, "1000 K": -429}, "vibrational_entropy_J_per_K_mol_atoms": {"50 K": 6.1, "100 K": 14.8, "200 K": 28.1, "298 K": 37.1, "600 K": 53.9, "1000 K": 66.5}, "isochoric_heat_capacity_J_per_K_mol_atoms": {"50 K": 9.1, "100 K": 16.1, "200 K": 21.7, "298 K": 23.3, "600 K": 24.5, "1000 K": 24.8}, "isochoric_specific_heat_at_298_K_J_per_g_K": 0.302, "mean_on_site_force_constant_N_per_m": {"Cu": 56, "In": 147, "Se": 117, "S": 132}, "rms_displacement_along_one_axis_at_298_K_Å": {"Cu": 0.161, "In": 0.116, "Se": 0.113, "S": 0.122}, "rms_displacement_along_one_axis_at_0_K_Å": {"Cu": 0.06, "In": 0.043, "Se": 0.045, "S": 0.056}, "rms_displacement_by_axis_at_298_K_Å": {"Cu": {"c": 0.15, "perpendicular to c": 0.165}, "In": {"c": 0.12, "perpendicular to c": 0.115}, "Se": {"c": 0.113, "perpendicular to c": 0.114}, "S": {"c": 0.112, "perpendicular to c": 0.127}}}, "ground_state": {"method": "r²SCAN+rVV10", "program": "dft", "energy_above_hull_meV_per_atom": 32, "magnetic_order": "none"}, "notes_on_the_results": {"notes": ["The optical frequencies at Γ are without the shift of the longitudinal modes, which takes none above the highest.", "The zone's boundary is listed only where a wave doubles the cell. The softest mode there has 61% of its kinetic energy on In and 36% on Se, and moves the atoms mostly perpendicular to c."]}, "run_times": {"this_property": ["r²SCAN+rVV10 single point (14 atoms, 144 k-points): 41 s on 4 vCPUs (AMD EPYC).", "r²SCAN+rVV10 single point, 57 runs: from 19 s (14 atoms, 144 k-points) to 65 s (28 atoms, 72 k-points) on 16 vCPUs (AMD EPYC), summing to 43 min.", "r²SCAN DFPT permittivity and Born charges with their ground state (14 atoms, 100 k-points, further k-points of its own for the field's response): 66 s on 16 vCPUs (AMD EPYC).", "phonopy, phonon spectrum and thermal properties from given force constants (14 atoms): 2 s on 4 vCPUs (AMD EPYC).", "phonopy, phonon density of states from given force constants (14 atoms): 2 s on 4 vCPUs (AMD EPYC).", "phonopy, phonon dispersion from given force constants (14 atoms): 2 s on 4 vCPUs (AMD EPYC).", "Together these used 12 vCPU-hours."]}}